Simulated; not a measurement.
{"series": "β-Hydride elimination from Et in MEt4, in the gas", "what_changes": "the central atom, M", "about": "These values are gathered from the members' own records, and the series may have further members that aren't given here. A pair of members is compared in the methods that have both. The methods disagree on it if two put it in opposite orders, each by more than any stated margin, and it's otherwise too close to tell if one is within that margin. Signs are counted likewise. A percentage is null where the mean size is within the margin. Agreement between methods doesn't show that they're right.", "quantities": [{"quantity": "the reaction's enthalpy at 298 K, in kJ/mol", "methods_and_checks": ["Single points, in Gaussian bases, on PBE0-D3(BJ) structures, with shared vibrational and spin–orbit terms. CCSD(T) is in a triple-zeta basis, with MP2's correction to quadruple zeta. A member may never have been made. The check that follows covers only the members that are marked as within it. On 16 measured enthalpies of reductive elimination (of H2, CH4, SiH4 or a halogen, mostly from groups 13 and 14), ωB97M-V is off by a mean of 11 kJ/mol (3.7%), and passes the marks that were set beforehand."], "members": [{"member": "TiEt4", "ωB97M-V": 130.2, "PBE0-D3(BJ)": 147.3, "r²SCAN-D4": 141.7, "ωB97M(2)": 135.0, "CCSD(T)": 132.0}, {"member": "ZrEt4", "ωB97M-V": 115.0, "PBE0-D3(BJ)": 127.8, "r²SCAN-D4": 122.5, "ωB97M(2)": 115.9, "CCSD(T)": 113.7}, {"member": "HfEt4", "ωB97M-V": 123.4, "PBE0-D3(BJ)": 138.7, "r²SCAN-D4": 132.8, "ωB97M(2)": 128.3, "CCSD(T)": 122.8}, {"member": "VEt4", "ωB97M-V": 130.1, "PBE0-D3(BJ)": 148.1, "r²SCAN-D4": 141.6, "ωB97M(2)": 135.0, "CCSD(T)": 132.0}, {"member": "MoEt4", "ωB97M-V": 121.0, "PBE0-D3(BJ)": 138.7, "r²SCAN-D4": 131.6, "ωB97M(2)": 127.1, "CCSD(T)": 123.4}, {"member": "SiEt4", "ωB97M-V": 131.0, "PBE0-D3(BJ)": 142.9, "r²SCAN-D4": 133.8, "ωB97M(2)": 130.1, "CCSD(T)": 125.2}, {"member": "GeEt4", "ωB97M-V": 117.1, "PBE0-D3(BJ)": 129.5, "r²SCAN-D4": 119.9, "ωB97M(2)": 118.7, "CCSD(T)": 115.2}, {"member": "SnEt4", "ωB97M-V": 107.3, "PBE0-D3(BJ)": 119.8, "r²SCAN-D4": 110.5, "ωB97M(2)": 109.6, "CCSD(T)": 106.7}, {"member": "PbEt4", "ωB97M-V": 99.0, "PBE0-D3(BJ)": 112.6, "r²SCAN-D4": 104.6, "ωB97M(2)": 103.2, "CCSD(T)": 99.9}], "agreement": {"margin": 4.0, "all methods": {"on_each_member's_sign": {"agree": 9, "disagree": 0}, "on_each_pair's_order": {"agree": 28, "disagree": 0, "too_close_to_tell": 8}}, "PBE0-D3(BJ) against ωB97M-V": {"on_each_member's_sign": {"agree": 9, "disagree": 0}, "on_each_pair's_order": {"agree": 30, "disagree": 0, "too_close_to_tell": 6}, "mean_difference": 14.6, "mean_absolute_difference_as_percent_of_the_mean_size": 12.2, "mean_absolute_difference_in_changes_between_members_as_percent_of_their_mean_size": 22.3}, "r²SCAN-D4 against ωB97M-V": {"on_each_member's_sign": {"agree": 9, "disagree": 0}, "on_each_pair's_order": {"agree": 28, "disagree": 0, "too_close_to_tell": 8}, "mean_difference": 7.21, "mean_absolute_difference_as_percent_of_the_mean_size": 6.0, "mean_absolute_difference_in_changes_between_members_as_percent_of_their_mean_size": 34.1}, "ωB97M(2) against ωB97M-V": {"on_each_member's_sign": {"agree": 9, "disagree": 0}, "on_each_pair's_order": {"agree": 28, "disagree": 0, "too_close_to_tell": 8}, "mean_difference": 3.2, "mean_absolute_difference_as_percent_of_the_mean_size": 2.8, "mean_absolute_difference_in_changes_between_members_as_percent_of_their_mean_size": 21.1}, "CCSD(T) against ωB97M-V": {"on_each_member's_sign": {"agree": 9, "disagree": 0}, "on_each_pair's_order": {"agree": 28, "disagree": 0, "too_close_to_tell": 8}, "mean_difference": -0.356, "mean_absolute_difference_as_percent_of_the_mean_size": 1.6, "mean_absolute_difference_in_changes_between_members_as_percent_of_their_mean_size": 22.3}}}, {"quantity": "the saddle point's enthalpy over the separate reactants at 298 K, in kJ/mol", "methods_and_checks": ["Single points, in Gaussian bases, on PBE0-D3(BJ) structures, with shared vibrational and spin–orbit terms. CCSD(T) is in a triple-zeta basis, with MP2's correction to quadruple zeta. A member may never have been made. The check that follows covers only the members that are marked as within it. A check on 9 measured activation energies (of β-hydride elimination from alkyls of B, Al and Ga, and of the decay of SiH4, Si2H6 and GeH4) missed its marks, as only 5 gave a saddle in PBE0. With ωB97M-V added for such saddles, 9 of the same cases give one, and ωB97M-V is off by a mean of 10 kJ/mol (6.3%), and most on Si2H6, whose saddle lies under its products. Its changes between like molecules are 83% off, and too few are clear for a verdict."], "members": [{"member": "ZrEt4", "note": "PBE0-D3(BJ) gave no saddle here that could be followed down to both sides, so for this barrier the structures and vibrations of the saddle and the reactants are ωB97M-V's. In enthalpy the saddle lies below the separate products, so parting those takes more than this barrier.", "ωB97M-V": 88.9, "PBE0-D3(BJ)": 102.1, "r²SCAN-D4": 92.8, "ωB97M(2)": 89.6, "CCSD(T)": 89.7}, {"member": "HfEt4", "note": "In enthalpy the saddle lies below the separate products, so parting those takes more than this barrier.", "ωB97M-V": 105.3, "PBE0-D3(BJ)": 118.5, "r²SCAN-D4": 109.4, "ωB97M(2)": 105.0, "CCSD(T)": 105.8}, {"member": "MoEt4", "ωB97M-V": 130.6, "PBE0-D3(BJ)": 151.8, "r²SCAN-D4": 145.6, "ωB97M(2)": 121.1, "CCSD(T)": 124.3}, {"member": "SiEt4", "ωB97M-V": 359.4, "PBE0-D3(BJ)": 352.0, "r²SCAN-D4": 344.4, "ωB97M(2)": 365.2, "CCSD(T)": 365.1}, {"member": "GeEt4", "ωB97M-V": 372.0, "PBE0-D3(BJ)": 363.1, "r²SCAN-D4": 354.7, "ωB97M(2)": 379.0, "CCSD(T)": 380.7}, {"member": "SnEt4", "ωB97M-V": 314.1, "PBE0-D3(BJ)": 304.6, "r²SCAN-D4": 291.0, "ωB97M(2)": 319.4, "CCSD(T)": 319.1}, {"member": "PbEt4", "note": "PBE0-D3(BJ) gave no saddle here that could be followed down to both sides, so for this barrier the structures and vibrations of the saddle and the reactants are ωB97M-V's.", "ωB97M-V": 290.1, "PBE0-D3(BJ)": 268.3, "r²SCAN-D4": 244.7, "ωB97M(2)": 287.0, "CCSD(T)": 271.2}], "agreement": {"margin": 4.0, "all methods": {"on_each_member's_sign": {"agree": 7, "disagree": 0}, "on_each_pair's_order": {"agree": 21, "disagree": 0}}, "PBE0-D3(BJ) against ωB97M-V": {"on_each_member's_sign": {"agree": 7, "disagree": 0}, "on_each_pair's_order": {"agree": 21, "disagree": 0}, "mean_difference": 0.0, "mean_absolute_difference_as_percent_of_the_mean_size": 5.7, "mean_absolute_difference_in_changes_between_members_as_percent_of_their_mean_size": 12.8}, "r²SCAN-D4 against ωB97M-V": {"on_each_member's_sign": {"agree": 7, "disagree": 0}, "on_each_pair's_order": {"agree": 21, "disagree": 0}, "mean_difference": -11.1, "mean_absolute_difference_as_percent_of_the_mean_size": 7.5, "mean_absolute_difference_in_changes_between_members_as_percent_of_their_mean_size": 16.7}, "ωB97M(2) against ωB97M-V": {"on_each_member's_sign": {"agree": 7, "disagree": 0}, "on_each_pair's_order": {"agree": 21, "disagree": 0}, "mean_difference": 0.843, "mean_absolute_difference_as_percent_of_the_mean_size": 1.9, "mean_absolute_difference_in_changes_between_members_as_percent_of_their_mean_size": 4.7}, "CCSD(T) against ωB97M-V": {"on_each_member's_sign": {"agree": 7, "disagree": 0}, "on_each_pair's_order": {"agree": 21, "disagree": 0}, "mean_difference": -0.643, "mean_absolute_difference_as_percent_of_the_mean_size": 2.8, "mean_absolute_difference_in_changes_between_members_as_percent_of_their_mean_size": 7.2}}}]}